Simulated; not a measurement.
{"formula": "Cu2V2O7", "space_group": "Fdd2", "property": "barrier to an ion's migration", "of": {"ion": "Cu", "charge": 2, "mechanism": "vacancy", "path": "the easiest that leads in all three directions"}, "method": {"name": "r²SCAN in a supercell, on paths from nudged elastic bands in the learned potential PET-OMat", "program": "The DFT code, with UPET 0.3.1 and ASE 3.30 for the paths", "known_error": "For doubly charged ions in magnets we have compared only two barriers with measurements, and r²SCAN+U was within the measured range for Co in CoO, and 0.4 eV above it for Ni in NiO, where half of that came from a saddle that ended in a higher electronic state."}, "notes": ["The barrier is the least energy, above the lowest form of one isolated vacancy, at which the hops that were found join into one network in three directions. The energy to make the vacancy, its binding to other defects, and zero-point motion are left out.", "The supercell has 66 atoms and repeats every 8.6 Å, with the crystal's lattice held. The vacancy is made by removing Cu²⁺, against a uniform background charge, so no polaron goes with it.", "The potential's own figures come from structures that the learned potential PET-OMat relaxed and DFT didn't. The potential was trained on PBE, and has no notion of charge.", "The search follows a limited number of forms and hops, and can miss a lower path.", "Fixed settings of the search for hops, unless a run says otherwise: BFGS relaxes the defect's forms to 0.015 eV/Å or for 150 steps, whichever comes first. Each hop is first relaxed halfway along, in up to 5 of the roomiest ways past the atoms in between. Only hops that may bear on a barrier, and a few more, get a band, by one of those ways. Another way gets one only if its middle lies below that band's top, so a lower way can be missed. A band starts with 5 to 9 images between its ends, and has springs of 1 eV/Å² and the improved tangent. FIRE moves it to 0.3 eV/Å or for 25 steps, and then, with its top image climbing and looser limits for the others, to 0.04 eV/Å or for 80 steps. A band that passes a resting place is split there. A top image that hasn't settled is then moved on its own, by BFGS. A hop is given up if its ends relax to other places, if over 0.12 eV/Å is left on its top image, or if an atom jumps over 2.2 Å between images. In a larger cell BFGS relaxes each form and saddle to 0.01 eV/Å or for 110 steps, with a saddle kept from moving along its unstable mode, or along its band if none is found. It counts as lost there if its fastest atom's distance to one of its 4 nearest neighbours changes by over 0.3 Å. Any band still running 120 minutes into the search is stopped, and so is any relaxation at 180 minutes.", "Fixed settings of the denser bands in PET-OMat: up to 12 hops that still have no saddle, and may decide the easiest path or the barrier that was asked for, get such bands from two starts, and keep the lower. Those have 7 to 35 images between their ends, whatever number the run has set, and springs of 5 eV/Å². FIRE moves them whole for up to 250 steps, and only then do their top images climb, by BFGS. They are given up 220 minutes into the search, and in this potential the search's other two limits on time are 180 minutes longer than usual.", "Fixed settings of DFT's correction of a hop: it takes up to 10 quasi-Newton steps, which start from the potential's force constants and move no atom over 0.2 Å. They end once the next is predicted to change the energy by under 0.02 eV, or 0.06 after the last that is allowed, and that change is added. A saddle whose first forces reach 0.15 eV/Å (rms) is also tested by a step off it, if any step is left.", "The remaining notes are on the crystal's structure and ground state.", "A real form can lie above another if it is made at high pressure or temperature. DFT can also misrank two forms, as r²SCAN puts rutile above anatase, and hcp Co above bcc.", "r²SCAN can choose the wrong magnetic order, or give one to a crystal that really has none."], "caution": "Some of these results are doubtful; see the notes after them.", "structure": {"cell": {"a": 8.594, "b": 20.524, "c": 6.371}, "sites": [["Cu", "16b", 0.1184, 0.0851, 0], ["V", "16b", 0.0958, 0.3002, 0.7309], ["O", "8a", 0, 0, 0.3985], ["O", "16b", 0.0562, 0.248, 0.2713], ["O", "16b", 0.0586, 0.3563, 0.5279], ["O", "16b", 0.0987, 0.0883, 0.7036]], "relaxed_in": "r²SCAN", "starting_structure": "a measured one from the Crystallography Open Database"}, "values": {"barrier_in_all_three_directions_eV": 1.14, "hops_calculated_in_DFT": [{"between": "two Cu sites", "length_Å": 4.04, "direction": "in the ab plane", "saddle_above_the_lowest_form_eV": 0.8}, {"between": "two Cu sites", "length_Å": 3.14, "saddle_above_the_lowest_form_eV": 1.14}], "neighbours_of_the_moving_ion": {"at_the_limiting_saddle": "3 O at 1.82 to 1.93 Å", "nearest_other_atom_there": "O at 2.33 Å", "nearest_O_there_had_they_not_moved": "1.42 to 2.68 Å", "nearest_O_when_it_is_on_its_lattice_site": "4 at 1.90 to 1.95 Å"}, "by_the_learned_potential_alone": {"barrier_in_all_three_directions_without_size_correction_eV": 0.82, "energies_along_the_limiting_hop_without_size_correction_eV": [0.0, 0.23, 0.62, 0.82, 0.56, 0.17, 0.0], "limiting_hop_bows_by_Å": 0.7}}, "ground_state": {"method": "r²SCAN", "program": "dft", "energy_above_hull_meV_per_atom": 8, "magnetic_order": "antiferromagnetic"}, "notes_on_the_results": {"notes": ["The barrier isn't corrected for the strain between the defect and its periodic copies, which is often worth 0.1 eV. The potential's correction, from a cell of 264 atoms (16.4 Å), wasn't applied, since its energies shift there against each other by up to 0.20 eV, which is more than strain would explain, so the cell's size may matter more than usual. The potential's own barrier is about the same in both cells, at 0.82 and 0.78 eV.", "The supercell's net moment is 1.0 μB with the vacancy at rest, and 1.0 at the saddle, where the moving Cu has 0.6. Each was started from one pattern of spins, and other states of the spins or orbitals, which weren't searched, could shift the barrier. Hops that differ only in the spins of their two sites count as one, so another of them may be lower.", "On the potential's vacancy and saddle, r²SCAN found forces of 0.37 eV/Å (rms). Relaxing them in r²SCAN moved atoms by up to 0.16 Å. That took 2 steps for the vacancy and 3 steps for the saddle.", "Of 6 candidate hops, the potential has a finished band for 3. With no correction for the cell's size, it has the limiting hop's top at 0.82 eV. The lowest hop that this calculation left to the potential is one of 5.35 Å along ⟨101⟩, with its top at 1.22 eV. Those with no finished band include one of 5.37 Å along ⟨011⟩, whose roughly relaxed middle lies at 1.35 eV.", "The easiest path, which crosses the crystal along ⟨101⟩, or along a like direction in a separate row, takes 1.10 eV with a size correction, by a calculation that rests partly on structures which only the potential relaxed.", "For such a defect a potential can be much farther from DFT than for a simple ion in a salt. To the potential this lattice is squeezed, with a mean pressure of 4.7 GPa, which can shift its own values. PET-OMat learned the oxides and fluorides of V with a Hubbard U. PET-OMat takes no spins as input, and learned mostly from parallel ones.", "In the supercell the potential has 0.82 eV for the saddle that limits its own easiest path, and on the same structures, with no atom moved, a second potential, MACE-MPA-0, has 0.75 eV.", "The remaining notes are on the crystal's structure and ground state.", "The crystal lies 8 meV per atom above another structure of this formula, a measured one (COD 9009357) in space group C2/c.", "Without a U, the gap in r²SCAN of a compound with moments on an open d shell can be several times too narrow."]}, "run_times": {"this_property": ["The learned potential PET-OMat, relaxations and nudged elastic bands for a vacancy's hops, then single points of the smaller cell in MACE-MPA-0 (65 atoms, at least 3 paths, minima and saddles relaxed again with 263 atoms): 3.5 min on 16 vCPUs (Intel Xeon).", "The learned potential PET-OMat, finite-difference Hessian to precondition DFT's steps, 3 runs (65 atoms): 32 to 50 s each on 4 vCPUs, summing to 1.9 min.", "r²SCAN single point, 2 runs (65 atoms, 1 k-point, spin-polarised, charged cell): 41 to 44 s each on 4 vCPUs (AMD EPYC).", "r²SCAN single point, 11 runs (65 atoms, 1 k-point, spin-polarised, charged cell): 22 to 43 s each on 4 vCPUs (AMD EPYC), summing to 6.0 min.", "Together these used 94 vCPU-minutes."]}}